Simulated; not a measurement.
{"formula": "Ba2CuTeO6", "space_group": "C2/m", "property": "a calculation that gave no result", "of": "the optical frequencies, with the atoms that move in each", "method": {"name": "lattice dynamics at Γ, starting from the crystal as relaxed in revTPSS", "program": "VASP 6.6.1", "in_general": "The harmonic frequencies at the zone centre of the primitive cell are calculated in the ground state's own method and magnetic order, for a metal or an insulator. They leave out the longitudinal shift, anharmonicity and the rest of the zone, so they can't show that a crystal is stable. Against 15 or more crystals' measurements, r²SCAN's and HSE06's highest frequency was typically 2 or 3% off, more if soft. Our DFT code gives the force constants, or VASP the forces on displaced atoms, from which our own scripts take them. The scripts impose the crystal's symmetry and the acoustic sum rule, and find the modes."}, "notes": ["Its times may leave out other runs that it had begun."], "structure": {"cell": {"a": 10.23, "b": 5.72, "c": 10.205, "beta": 108.17}, "sites": [["Ba", "4i", 0.1297, 0, 0.371], ["Ba", "4i", 0.2816, 0, 0.8562], ["Cu", "4i", 0.4116, 0, 0.2193], ["Te", "2a", 0, 0, 0], ["Te", "2d", 0, 0.5, 0.5], ["O", "4i", 0.1923, 0, 0.1087], ["O", "4i", 0.3617, 0, 0.5928], ["O", "8j", 0.034, 0.242, 0.8788], ["O", "8j", 0.1047, 0.2692, 0.6338]], "relaxed_in": "revTPSS", "starting_structure": "a calculated one from the Open Quantum Materials Database"}, "notes_on_the_results": {"notes": ["It was stopped before it finished."]}, "run_times": {"this_calculation": ["VASP, revTPSS forces in one displaced cell for Γ phonons, unfinished (40 atoms, 72 k-points, spin-polarised): 4.0 h on 16 vCPUs (AMD EPYC)."]}}